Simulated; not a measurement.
{"formula": "Tl2HgI2F2", "space_group": "C2/m", "property": "one free layer's structure and bands, and the energy to peel it off the crystal", "method": {"name": "r²SCAN+rVV10, with HSE06 for the gap that is marked so", "program": "dft", "known_error": "In our tests its exfoliation energies lay within the wide scatter of measurements for three crystals and 35% under the one measurement for a fourth, the gaps of 11 monolayers were on average a fifth narrower than tunnelling spectra give on a substrate (which itself narrows them), and the ionisation energies of three dichalcogenides were within 0.15 eV of the usual values on a substrate, so that with the narrow gaps their affinities came out 0.4 to 0.6 eV too large, while wide-gap BN's ionisation energy was 1.5 eV too small. Those tests were all without HSE06."}, "notes": ["Here k is in the reciprocal vectors of the layer's cell.", "The layer's other figures leave out spin–orbit coupling.", "The layer was relaxed with about 14 Å of vacuum between its images, keeping its symmetry, and wasn't tested for distortions or unstable vibrations. Its cell is converged to about 0.3% by its stress, with any steps made between relaxations in fixed cells.", "The space group and the ground state are the bulk crystal's, as are the sizes of the errors in the later notes, though their warnings about the method hold for the layer too.", "The remaining notes are on the crystal's structure and ground state.", "Without spin–orbit coupling, the gap in r²SCAN+rVV10 of a halide of Tl or Pb is typically about 10% too narrow.", "With spin–orbit coupling a gap in r²SCAN+rVV10 is usually too narrow, so it needn't be nearer the real one than the gap without."], "caution": "Some of these results are doubtful; see the notes after them.", "values": {"exfoliation_energy_meV_per_Å2": 17.8, "exfoliation_energy_meV_per_atom": 73, "layer_band_gap_eV": 1.9, "layer_gap_is_direct": false, "layer_least_direct_gap_eV": 2.23, "layer_valence_top_at": "Γ", "layer_conduction_bottom_at": "a point near k = (0.49, −0.25)", "layer_band_gap_hse06_eV": 2.49, "layer_band_gap_with_spin_orbit_eV": 1.79, "layer_ionisation_energy_eV": 5.75, "layer_electron_affinity_eV": 3.85, "layer_magnetic_order": "none", "layer_thickness_between_outermost_nuclei_Å": 4.05, "layer_strain_when_freed_percent": {"least": -1.2, "greatest": 0.5}, "layer_spacing_in_the_crystal_Å": 6.81, "shortest_contact_between_layers_Å": 3.86}, "structure": {"free_layer": {"layer_group_in_its_standard_setting": "c2/m11", "cell": {"a": 4.161, "b": 7.125, "gamma": 106.98}, "columns": ["element", "x", "y", "height_Å"], "atoms": [["Tl", 0.2367, 0.4733, -1.733], ["Tl", 0.7633, 0.5267, 1.733], ["Hg", 0.5, 0.0, 0.0], ["I", 0.9669, 0.9339, -2.023], ["I", 0.0331, 0.0661, 2.023], ["F", 0.6772, 0.3543, -0.465], ["F", 0.3228, 0.6457, 0.465]], "relaxed_in": "r²SCAN+rVV10"}, "bulk_crystal": {"cell": {"a": 13.561, "b": 4.211, "c": 8.49, "beta": 126.66}, "sites": [["Tl", "4i", 0.1699, 0, 0.7464], ["Hg", "2a", 0, 0, 0], ["I", "4i", 0.4243, 0, 0.7047], ["F", "4i", 0.2017, 0, 0.0726]], "relaxed_in": "r²SCAN+rVV10", "starting_structure": "a calculated one from the Alexandria database"}}, "ground_state": {"method": "r²SCAN+rVV10", "program": "dft", "energy_above_hull_meV_per_atom": 5, "magnetic_order": "none"}, "notes_on_the_results": {"notes": ["Where the edges lie is less sure than the gap, since other valleys may come close.", "In HSE06, by the DFT code, at the same positions and without spin–orbit coupling, the layer's gap is 2.49 eV, indirect by 0.38 eV. The crystal's gap in HSE06 is 2.48 eV.", "In the DFT code's r²SCAN+rVV10, the layer's gap is 1.79 eV with spin–orbit coupling and 1.90 eV without.", "The shortest contact between the crystal's layers is Tl–I, which may be partly a chemical bond, unlike those in the van der Waals crystals of our tests."]}, "run_times": {"this_property": ["r²SCAN+rVV10 single point, 12 runs (7 atoms): from 9 s to 46 s (both of those: 144 k-points) on 4 vCPUs, summing to 6.0 min.", "r²SCAN+rVV10 relaxation in a fixed cell, 4 runs (7 atoms, 36 k-points, cell with vacuum): from 6 s to 13 s (both of those: 4 steps) on 16 vCPUs, summing to 43 s.", "r²SCAN+rVV10 single point with band energies, 2 runs (7 atoms, bands at 50 k-points, cell with vacuum): 10 s (24 k-points) and 16 s (36 k-points) on 16 vCPUs (Intel Xeon).", "r²SCAN+rVV10 single point with band energies, 2 runs (7 atoms, bands at 29 k-points, cell with vacuum): 25 s (24 k-points) and 37 s (36 k-points) on 4 vCPUs (Intel Xeon).", "HSE06 single point with band energies, 2 runs (7 atoms): 28 s (72 k-points, bands at 9 k-points) and 31 s (20 k-points, bands at 4 k-points) on 16 vCPUs (Intel Xeon).", "r²SCAN+rVV10+SOC single point with band energies, 2 runs (7 atoms, 15 k-points, cell with vacuum): 13 s (with a search for the band edges over many further k-points) and 15 s (bands at 12 k-points) on 16 vCPUs (Intel Xeon).", "Together these used 70 vCPU-minutes."]}}